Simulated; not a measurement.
{"material": "Hf0.5Zr0.5O2 with Ce on 6.25% of the cation sites, as a (001) film at +2% biaxial strain", "series": ["Hf0.5Zr0.5O2 with 2 X on cation sites, in a cell of 32 formula units, as a (001) film at +2% strain: the element X changes", "Hf0.5Zr0.5O2 with 2 Ce on cation sites, in a cell of 32 formula units, as a (001) film: the strain changes", "Fluorite oxides with 2 Ce on cation sites, in a cell of 32 formula units, as a (001) film at +2% strain: the host changes", "Hf0.5Zr0.5O2 with n Ce on cation sites, in a cell of 32 formula units, as a (001) film at +2% strain: the number n changes"], "method": "Plane-wave PAW DFT in our DFT code, with static nuclei, in a neutral periodic cell of 32 formula units, Hf15Zr15Ce2O64. Structures were searched with the learned potential PET-MAD, which also proposed the steps, and relaxed on r²SCAN+rVV10's forces at the k-point (¼, ¼, ¼). Values in r²SCAN, PBEsol and LDA are each relaxed again in that functional, on its own lattice, and HSE06's are single points on the r²SCAN+rVV10 structures. Energies, gaps and charges are taken on four k-points that include Γ, after a search for lower electronic states, which also tries spin in the main method, and in the others if the gap is narrow. A gap is between the last filled and the first empty level there, a defect's included. The smooth cutoff is centred at 570 eV, or 510 eV in HSE06. The film is a bulk cell with no surfaces, whose plane is held at this strain from the same composition's stress-free polar phase (positive is tensile). It can stretch and shear out of that plane. The polar phase's long axis is a, its polar and spacer layers alternate along b, and its polar axis is c. Space groups are those of the pure oxides. The starting state was tested for a plateau by relaxing its atoms further, towards 0.001 eV/Å, and then its cell if they moved, and any fall of over 0.5 meV per formula unit was kept. The reversed states and any minimum on a route weren't tested so. The cations are in one fixed quasi-random arrangement. Coordinations are Hoppe's effective ones, with their weighted bond lengths. The dopants' and vacancies' sites aren't searched again in the reversed state, so it can differ in energy. Uniform reversal is a climbing elastic band on which the rows of anions along c are held in step, as is the ions' net shift along a and b. The atoms are otherwise free. A barrier is its top over the starting state. That top wasn't tested for a second unstable direction, so a lower way may lie beside it. The polarisation is half the charge that a reversal moves along c, by Berry phases. Those phases, and the images' and the reversed state's energies, are at (¼, ¼, ¼). The steepest slope is the field along c at which the band's own path would run downhill throughout. Nothing is relaxed in a field, so it only estimates the intrinsic coercive field. Real films switch by nuclei and moving walls, at lower fields. The free path holds no atoms, and its barrier depends on the cell's size. It was searched with PET-MAD, on which its way between the saddles rests. The other methods have only the saddle that is highest in the main one.", "known_errors": ["The checks against measurements give mean differences, for r²SCAN+rVV10 unless another method is named. Our marks were set beforehand. A value's is in brackets, and changes between compositions or stresses have to be within 50% of their size, with 80% going the right way.", "The polarisation by the tetragonal route, against spontaneous ones inferred from Y-doped HfO2 films: 12% off on 3 values (mark 20%). This met our marks.", "That polarisation, against √3 times the remanent one of (111) HfO2 films with Ce, Y or Zr: 2.1 times as large on 5 values (mark 20%); the changes are 46% off; 2 of 2 go the right way. This missed our marks. A remanent value counts only the part of a film that is polar and switches.", "The steepest slope of a uniform reversal's energy against its polarisation, on the route where it's least, against the coercive fields along c of (111) HfO2 films with Ce, Y or Zr: 7.7 times as large on 5 values (mark 50%). This missed our marks. Films switch by nuclei and moving walls.", "Barriers have no measured values. Other dopants weren't checked, nor the effects of vacancies or strain.", "VASP's r²SCAN+rVV10 differs by 4% on 22 barriers (of 74 meV per formula unit on average).", "In undoped crystals, on 24 barriers (of 106 meV per formula unit on average), the differences from the RPA are 5% for r²SCAN+rVV10, 7% for r²SCAN, 5% for PBEsol, 9% for LDA and 12% for HSE06.", "The free path is searched twice, the second time harder, and the lower sound one is kept. ", "Our DFT code warns that the Berry phases' mesh is coarse, but 2×2×4 k-points changed 15 polarisations by 0.3% at most.", "Another quasi-random arrangement of the dopants changed 48 uniform barriers by 11% on average, and 37 meV per formula unit at most."], "doubts": ["Some of these results are doubtful; see the notes after them."], "starting_state": {"r²SCAN+rVV10": {"a_b_c_A": [5.376, 5.168, 5.032], "angles_deg": [89.6, 90.1, 90.0], "volume_per_cation_site_A3": 34.95, "by_element": {"Ce": {"coordination": 6.7, "bond_A": 2.281, "bader_charge_e": 2.42}, "Hf": {"coordination": 6.6, "bond_A": 2.146, "bader_charge_e": 2.73}, "Zr": {"coordination": 6.6, "bond_A": 2.158, "bader_charge_e": 2.69}, "O": {"coordination": 3.3, "bond_A": 2.157, "bader_charge_e": -1.35}}, "mean_anion_shifts_from_fluorite_A": {"tetragonal_along_a": 0.375, "polar_along_c": 0.257, "antipolar_along_c": 0.263}, "mean_stress_in_the_plane_GPa": 8.1}, "gap_eV": {"r²SCAN+rVV10": 2.27, "HSE06": 3.85}}, "uniform_reversal": {"by the tetragonal structure": {"motion": "The threefold oxygens go back through their fluorite sites, and the same layers end polar.", "barrier_meV_per_formula_unit": {"r²SCAN+rVV10": 53.3, "PBEsol": 52.0, "HSE06": 52.9}, "polarisation_uC_per_cm2": {"r²SCAN+rVV10": 43.8, "r²SCAN": 40.8, "PBEsol": 44.4, "LDA": 47.9}, "steepest_slope_as_a_field_there_and_back_MV_per_cm": {"r²SCAN+rVV10": [10.3, 11.1], "PBEsol": [10.0, 10.7]}, "reversed_state's_energy_meV_per_formula_unit": {"r²SCAN+rVV10": 3.0, "r²SCAN": 3.0, "PBEsol": 2.9, "LDA": 2.8}, "no_field": "In r²SCAN and LDA the band takes another way, or is too irregular for one.", "r²SCAN+rVV10": {"tetragonal_minimum": "none, so the band may pass by other structures", "anions'_mean_travel_against_the_cations_A": 0.514, "effective_charge_of_an_anion_over_that_travel_e": -1.86, "images": {"charge_switched_uC_per_cm2": [0.0, 7.2, 15.3, 25.1, 37.8, 48.9, 49.1, 51.7, 60.2, 67.7, 74.5, 81.1, 87.7], "energy_meV_per_formula_unit": [0.0, 6.6, 23.7, 41.7, 50.0, 52.8, 52.9, 53.2, 49.9, 38.5, 22.6, 8.7, 3.0], "largest_force_left_eV_per_A": 0.08}}, "top": {"r²SCAN+rVV10": {"a_b_c_A": [5.376, 5.168, 5.043], "angles_deg": [90.3, 90.1, 90.0], "volume_per_cation_site_A3": 35.02, "by_element": {"Ce": {"coordination": 7.1, "bond_A": 2.295, "bader_charge_e": 2.42}, "Hf": {"coordination": 5.8, "bond_A": 2.124, "bader_charge_e": 2.73}, "Zr": {"coordination": 5.9, "bond_A": 2.137, "bader_charge_e": 2.69}, "O": {"coordination": 2.9, "bond_A": 2.138, "bader_charge_e": -1.35}}, "mean_anion_shifts_from_fluorite_A": {"tetragonal_along_a": 0.33, "polar_along_c": -0.043, "antipolar_along_c": -0.038}, "mean_stress_in_the_plane_GPa": 7.7}, "gap_eV": {"r²SCAN+rVV10": 2.59, "HSE06": 4.1}}}, "with the layers changing roles": {"motion": "The spacer layers turn polar as the polar ones turn into spacers. Halfway is the Pbcn structure, or the tetragonal one where the antipolar shift vanishes.", "barrier_meV_per_formula_unit": {"r²SCAN+rVV10": 17.2, "r²SCAN": 10.0, "PBEsol": 15.2, "LDA": 24.6, "HSE06": 6.8}, "HSE06_along_the_band": {"about": "The r²SCAN+rVV10 top is image 3, where the start is 0. HSE06 was run on each inner image whose r²SCAN+rVV10 energy over the start is positive and exceeds 80% of HSE06's at that top, and its highest counts as its top. Its own path wasn't relaxed.", "energy_by_image_meV_per_formula_unit": {"2": 6.7, "3": 6.8, "4": 1.3, "5": -6.2, "19": -0.5, "20": 5.4, "21": 5.6}}, "polarisation_uC_per_cm2": {"r²SCAN+rVV10": 43.7, "r²SCAN": 40.7, "PBEsol": 44.3, "LDA": 47.8}, "steepest_slope_as_a_field_there_and_back_MV_per_cm": {"r²SCAN+rVV10": [20.1, 21.7], "r²SCAN": [21.2, 22.8], "PBEsol": [22.2, 24.5], "LDA": [22.3, 25.3]}, "reversed_state's_energy_meV_per_formula_unit": {"r²SCAN+rVV10": -0.2, "r²SCAN": -0.3, "PBEsol": -0.2, "LDA": -0.2}, "antipolar_shift_near_halfway_A": {"r²SCAN+rVV10": 0.27, "r²SCAN": 0.26, "PBEsol": 0.26, "LDA": 0.26}, "r²SCAN+rVV10": {"note": "A structure on the way lies below both polar states, so they're only metastable against it.", "anions'_mean_travel_against_the_cations_A": 0.512, "effective_charge_of_an_anion_over_that_travel_e": -1.86, "images": {"charge_switched_uC_per_cm2": [0.0, 3.8, 7.8, 11.7, 15.0, 18.1, 21.8, 27.1, 32.0, 36.8, 40.8, 42.7, 45.8, 48.8, 53.2, 57.9, 62.8, 67.7, 70.2, 72.8, 76.1, 79.5, 83.6, 87.3], "energy_meV_per_formula_unit": [0.0, 5.2, 14.0, 17.2, 13.4, 6.3, 2.4, 1.1, -7.2, -21.5, -37.5, -48.2, -44.7, -31.3, -15.1, -3.1, 1.4, 0.5, 4.3, 11.2, 15.4, 12.8, 4.7, -0.2], "largest_force_left_eV_per_A": 0.06}}, "top": {"r²SCAN+rVV10": {"a_b_c_A": [5.376, 5.168, 5.069], "angles_deg": [89.5, 87.6, 90.0], "volume_per_cation_site_A3": 35.17, "by_element": {"Ce": {"coordination": 6.7, "bond_A": 2.278, "bader_charge_e": 2.42}, "Hf": {"coordination": 6.3, "bond_A": 2.122, "bader_charge_e": 2.73}, "Zr": {"coordination": 6.4, "bond_A": 2.141, "bader_charge_e": 2.69}, "O": {"coordination": 3.2, "bond_A": 2.14, "bader_charge_e": -1.35}}, "mean_anion_shifts_from_fluorite_A": {"tetragonal_along_a": 0.393, "polar_along_c": 0.191, "antipolar_along_c": 0.257}, "mean_stress_in_the_plane_GPa": 4.9}, "gap_eV": {"r²SCAN+rVV10": 2.34, "HSE06": 3.93}}}, "across the cation planes": {"motion": "The threefold oxygens go on through a plane of cations, by the Pbcm structure. That moves charge the opposite way to the other two routes.", "barrier_meV_per_formula_unit": {"r²SCAN+rVV10": 152.4, "r²SCAN": 172.3, "PBEsol": 154.7, "LDA": 142.3, "HSE06": 192.8}, "polarisation_uC_per_cm2": {"r²SCAN+rVV10": 71.6, "r²SCAN": 74.0, "PBEsol": 71.4, "LDA": 69.7}, "steepest_slope_as_a_field_there_and_back_MV_per_cm": {"r²SCAN+rVV10": [14.6, 14.5], "r²SCAN": [15.8, 15.7], "PBEsol": [15.0, 15.0], "LDA": [14.6, 14.7]}, "reversed_state's_energy_meV_per_formula_unit": {"r²SCAN+rVV10": 0.1, "r²SCAN": 0.1, "PBEsol": 0.1, "LDA": 0.1}, "r²SCAN+rVV10": {"anions'_mean_travel_against_the_cations_A": 0.745, "effective_charge_of_an_anion_over_that_travel_e": -2.1, "images": {"charge_switched_uC_per_cm2": [0.0, 8.6, 19.7, 34.9, 52.7, 71.6, 90.9, 108.7, 123.7, 134.7, 143.3], "energy_meV_per_formula_unit": [0.0, 9.1, 38.2, 86.1, 132.9, 152.3, 132.0, 84.5, 37.5, 8.8, 0.1], "largest_force_left_eV_per_A": 0.04}}, "top": {"r²SCAN+rVV10": {"a_b_c_A": [5.376, 5.168, 4.858], "angles_deg": [89.9, 90.0, 90.0], "volume_per_cation_site_A3": 33.74, "by_element": {"Ce": {"coordination": 6.8, "bond_A": 2.294, "bader_charge_e": 2.4}, "Hf": {"coordination": 6.4, "bond_A": 2.144, "bader_charge_e": 2.72}, "Zr": {"coordination": 6.4, "bond_A": 2.161, "bader_charge_e": 2.68}, "O": {"coordination": 3.1, "bond_A": 2.148, "bader_charge_e": -1.34}}, "mean_anion_shifts_from_fluorite_A": {"tetragonal_along_a": 0.373, "polar_along_c": 0.607, "antipolar_along_c": 0.607}, "mean_stress_in_the_plane_GPa": 9.2}, "gap_eV": {"r²SCAN+rVV10": 2.01, "HSE06": 3.6}}}}, "easiest_uniform_route": {"r²SCAN+rVV10": "with the layers changing roles", "PBEsol": "with the layers changing roles", "HSE06": "with the layers changing roles"}, "lowest_free_path_found": {"search": "PET-MAD relaxed 14 paths, towards 3 reversed states. The one that was kept, by its r²SCAN+rVV10 top, began as the route with the layers changing roles, taken as a moving front. It has 2 high summits in PET-MAD, of which r²SCAN+rVV10 refined 1.", "barrier_meV_per_formula_unit": {"r²SCAN+rVV10": 16.6, "r²SCAN": 9.4, "PBEsol": 14.6, "LDA": 24.0, "HSE06": 6.3}, "note": "Its rows of oxygen are in step at its top, as at a saddle of uniform reversal, though a single atom can lead the motion there.", "PET-MAD": {"deepest_well_on_the_way_under_both_polar_states_meV_per_formula_unit": 60}, "r²SCAN+rVV10": {"barrier_eV_per_cell": 0.53, "rows_of_oxygen_at_the_top": {"under a fifth of the way": 16, "on their way": 0, "over four fifths of the way": 0}}, "top": {"r²SCAN+rVV10": {"a_b_c_A": [5.376, 5.168, 5.069], "angles_deg": [89.5, 87.6, 90.0], "volume_per_cation_site_A3": 35.18, "by_element": {"Ce": {"coordination": 6.7, "bond_A": 2.278, "bader_charge_e": 2.42}, "Hf": {"coordination": 6.3, "bond_A": 2.122, "bader_charge_e": 2.73}, "Zr": {"coordination": 6.4, "bond_A": 2.142, "bader_charge_e": 2.69}, "O": {"coordination": 3.2, "bond_A": 2.14, "bader_charge_e": -1.35}}, "mean_anion_shifts_from_fluorite_A": {"tetragonal_along_a": 0.393, "polar_along_c": 0.192, "antipolar_along_c": 0.258}, "mean_stress_in_the_plane_GPa": 4.9}, "gap_eV": {"r²SCAN+rVV10": 2.34, "HSE06": 3.93}}}, "changes": {"from": "Hf0.5Zr0.5O2 with Ce on 6.25% of the cation sites, as a (001) film at 0% biaxial strain", "the barrier to uniform reversal by the tetragonal structure, in meV per formula unit": {"r²SCAN+rVV10": 0.2, "PBEsol": 2.7, "HSE06": 2.1, "methods_agree_on_the_sign": "too close to tell among these, but there is no value in r²SCAN and LDA"}, "the barrier to uniform reversal with the layers changing roles, in meV per formula unit": "Not compared, as the two cases' bands pass by different structures halfway.", "the barrier to uniform reversal across the cation planes, in meV per formula unit": {"r²SCAN+rVV10": 3.8, "r²SCAN": 10.2, "PBEsol": 2.3, "LDA": -6.0, "HSE06": 11.8, "methods_agree_on_the_sign": "no"}, "the barrier on the lowest free path found, in meV per formula unit": {"r²SCAN+rVV10": -22.2, "r²SCAN": -30.4, "PBEsol": -21.6, "LDA": -14.6, "HSE06": -36.4, "methods_agree_on_the_sign": "yes", "note": "The two paths lead to different reversed states, by different routes, which the methods can rank differently. The two paths differ in kind, as only one has its rows in step at its top."}, "the polarisation that reverses by the tetragonal structure, in μC/cm²": {"r²SCAN+rVV10": -7.5, "r²SCAN": -8.4, "PBEsol": -7.2, "LDA": -5.6, "methods_agree_on_the_sign": "yes"}, "the polarisation that reverses across the cation planes, in μC/cm²": {"r²SCAN+rVV10": 2.9, "r²SCAN": 3.8, "PBEsol": 2.6, "LDA": 0.9, "methods_agree_on_the_sign": "yes"}}, "r²SCAN+rVV10_structure_at_the_top_with_the_layers_changing_roles": {"cell_A": [[10.752, 0.0, 0.0], [0.0, 10.336, 0.0], [0.426, 0.082, 10.128]], "fractional_positions": {"Ce": "0.0118 0.0028 0.0058; 0.2424 0.5033 0.2503", "Hf": "0.0144 0.9916 0.5154; 0.9866 0.2413 0.7467; 0.0164 0.5077 0.5046; 0.9878 0.7379 0.2487; 0.2696 0.2566 0.5167; 0.2716 0.7461 0.5039; 0.4790 0.2366 0.2523; 0.4892 0.2415 0.7483; 0.5164 0.4911 0.0122; 0.5175 0.5111 0.4995; 0.4909 0.7431 0.2467; 0.7380 0.0105 0.7459; 0.7662 0.2445 0.0000; 0.7623 0.2604 0.5153; 0.7665 0.7553 0.0119", "Zr": "0.9759 0.2406 0.2607; 0.0086 0.4940 0.0103; 0.9800 0.7350 0.7505; 0.2318 0.0120 0.2583; 0.2386 0.0116 0.7450; 0.2662 0.2397 0.9943; 0.2298 0.5129 0.7573; 0.2671 0.7579 0.0167; 0.5185 0.0077 0.9994; 0.5147 0.9934 0.5137; 0.4809 0.7379 0.7564; 0.7285 0.0164 0.2544; 0.7371 0.5105 0.2475; 0.7286 0.5119 0.7537; 0.7672 0.7445 0.4993", "O": "0.1413 0.1436 0.1291; 0.0786 0.1148 0.3700; 0.1400 0.1393 0.6191; 0.1193 0.1489 0.8681; 0.0685 0.3990 0.1781; 0.1727 0.3979 0.4313; 0.0730 0.4032 0.6723; 0.1845 0.4058 0.9321; 0.1336 0.6428 0.1186; 0.1099 0.6419 0.3775; 0.1403 0.6439 0.6242; 0.0828 0.6163 0.8671; 0.0888 0.8929 0.1767; 0.1859 0.9052 0.4358; 0.0751 0.9041 0.6853; 0.1903 0.9046 0.9169; 0.3899 0.1027 0.1263; 0.3340 0.1347 0.3710; 0.3922 0.1167 0.6213; 0.3659 0.1086 0.8709; 0.3344 0.3412 0.1577; 0.4273 0.3565 0.4202; 0.3244 0.3468 0.6837; 0.4351 0.3450 0.9173; 0.3988 0.6177 0.1184; 0.3702 0.6181 0.3795; 0.3895 0.6079 0.6276; 0.3336 0.6326 0.8719; 0.3299 0.8466 0.1842; 0.4356 0.8482 0.4180; 0.3323 0.8540 0.6634; 0.4376 0.8479 0.9272; 0.6353 0.1471 0.1255; 0.5822 0.1215 0.3713; 0.6410 0.1389 0.6231; 0.6131 0.1414 0.8725; 0.5732 0.4034 0.1813; 0.6801 0.4080 0.4213; 0.5766 0.3983 0.6627; 0.6814 0.4022 0.9270; 0.6423 0.6392 0.1228; 0.6133 0.6437 0.3741; 0.6378 0.6426 0.6253; 0.5853 0.6197 0.8720; 0.5830 0.8994 0.1654; 0.6848 0.9041 0.4254; 0.5781 0.9030 0.6812; 0.6886 0.9069 0.9192; 0.8791 0.1188 0.1313; 0.8286 0.1354 0.3743; 0.8911 0.1130 0.6222; 0.8580 0.1138 0.8705; 0.8253 0.3569 0.1617; 0.9280 0.3523 0.4293; 0.8237 0.3473 0.6824; 0.9332 0.3405 0.9198; 0.8888 0.6164 0.1222; 0.8623 0.6125 0.3718; 0.8869 0.6074 0.6235; 0.8343 0.6237 0.8717; 0.8343 0.8567 0.1719; 0.9350 0.8450 0.4198; 0.8293 0.8528 0.6651; 0.9333 0.8334 0.9232"}}, "notes_on_the_results": {"doubts": ["In r²SCAN the band by the tetragonal structure settled on another way than in r²SCAN+rVV10, so its top (44.9 meV per formula unit) isn't counted as this route's barrier.", "In LDA the band by the tetragonal structure settled on another way than in r²SCAN+rVV10, so its top (52.9 meV per formula unit) isn't counted as this route's barrier.", "In r²SCAN+rVV10 the band with the layers changing roles passes through a structure 48 meV per formula unit below both polar states. The barrier that is given counts from the start, and the climb out of that structure is larger.", "In PET-MAD the free path passes through a structure 60 meV per formula unit below both polar states. The barrier that is given counts from the start, and the climb out of that structure is larger.", "On the free path HSE06 has only a point at the r²SCAN+rVV10 top, and is much lower there. Its own top may lie elsewhere on that path and be higher."]}, "run_times": ["tighter r²SCAN+rVV10 relaxations of the phases in our DFT code, 5 runs (96 atoms): 70 to 138 s each on 8 vCPUs (AMD EPYC, Intel Xeon).", "one route's r²SCAN+rVV10 relaxations and elastic bands in our DFT code, with starts and steps from PET-MAD, 3 runs (96 atoms): 860 to 3,032 s each on 4 vCPUs (AMD EPYC).", "a search for paths with PET-MAD, and its r²SCAN+rVV10 saddles in our DFT code (96 atoms): 788 s on 8 vCPUs (AMD EPYC).", "a search for paths with PET-MAD, and its r²SCAN+rVV10 saddles in our DFT code (96 atoms): 1,409 s on 16 vCPUs (AMD EPYC).", "r²SCAN+rVV10 single points in our DFT code, with a search for lower electronic states and Bader charges (96 atoms): 1,319 s on 8 vCPUs (AMD EPYC).", "the phases, bands and saddle relaxed again in r²SCAN, in our DFT code, with steps from PET-MAD (96 atoms): 4,451 s on 8 vCPUs (AMD EPYC).", "tighter r²SCAN relaxations of the phases in our DFT code (96 atoms): 275 s on 8 vCPUs (AMD EPYC).", "r²SCAN single points in our DFT code, with a search for lower electronic states (96 atoms): 900 s on 8 vCPUs (AMD EPYC).", "the phases, bands and saddle relaxed again in PBEsol, in our DFT code, with steps from PET-MAD (96 atoms): 1,518 s on 8 vCPUs (Intel Xeon).", "tighter PBEsol relaxations of the phases in our DFT code (96 atoms): 211 s on 8 vCPUs (AMD EPYC).", "PBEsol single points in our DFT code, with a search for lower electronic states (96 atoms): 454 s on 8 vCPUs (AMD EPYC).", "the phases, bands and saddle relaxed again in LDA, in our DFT code, with steps from PET-MAD (96 atoms): 4,137 s on 8 vCPUs (Intel Xeon).", "tighter LDA relaxations of the phases in our DFT code (96 atoms): 200 s on 8 vCPUs (AMD EPYC).", "LDA single points in our DFT code, with a search for lower electronic states (96 atoms): 554 s on 8 vCPUs (Intel Xeon).", "HSE06 single points in our DFT code, with a search for lower electronic states (96 atoms): 2,979 s on 16 vCPUs (AMD EPYC).", "r²SCAN+rVV10 single points in our DFT code, with a search for lower electronic states and Berry phases (96 atoms): 2,211 s on 8 vCPUs (AMD EPYC).", "r²SCAN single points in our DFT code, with a search for lower electronic states and Berry phases (96 atoms): 4,930 s on 8 vCPUs (Intel Xeon).", "PBEsol single points in our DFT code, with a search for lower electronic states and Berry phases (96 atoms): 2,717 s on 8 vCPUs (Intel Xeon).", "LDA single points in our DFT code, with a search for lower electronic states and Berry phases (96 atoms): 1,826 s on 8 vCPUs (AMD EPYC).", "HSE06 single points in our DFT code, with a search for lower electronic states (96 atoms): 93 s on one H100."]}